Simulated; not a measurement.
{"material": "amorphous SiO₂/largely crystalline HfO₂ with an oxide layer of Sr, at 10.9×10¹⁴ cations/cm²", "family": "thinner and thicker dipole layers between amorphous silica and largely crystalline hafnia", "design": {"dopant": "Sr", "codopant": null, "share": 50, "cations": 12}, "added_cations_1e14_per_cm2": {"Sr": 10.88}, "method": "Learned potentials made this structure. NEP89 quenched the two films, and PET-MAD relaxed them, and then, with every mass set to 25 u, melted the middle of the stack at 5000 K, held it at 3200 K for 4.5 ps, cooled it to 1400 K in 9 ps and then to 100 K, and relaxed it. r²SCAN at 500 eV (PAW, Γ point, dipole correction) then relaxed it for up to 12 steps, towards 0.12 eV/Å. Atoms tagged 0 stayed where the potentials put them, and those tagged 2 moved as one body. The undoped stacks' and crystalline oxides' values were calculated beforehand in the DFT code, with the same PAW files. A threshold shift is the vacuum step of a blank, which is the same stack with a layer of HfO₂, less this stack's. The blank's layer has as many cations as this one. What HSE06 adds to the blank is taken from a blank with eight. No cell was tested for whether bonds still join the silica to the hafnia.", "check_against_measurements": "At this dose the method failed its check. With La, Al and Y, mean shifts from the blank were 0.37 V off, where predicting no shift gives 0.29, though the three came out in the measured order. From the stack with no layer, which wasn't the check's zero, they were 0.20 V off. The measured values were interpolated or scaled from other doses, and the other elements and quantities are unchecked at this one. Measured with Sr alone, in other stacks: the most negative of five caps of unknown dose (Kirsch et al., Applied Physics Letters, 2008), whose shifts were 0.25 to 0.6 V in size (Sivasubramani et al., VLSI Symposium 2007).", "limits": "There is no silicon channel, gate metal or fixed charge, and the layer was put at the interface by hand. The potentials have no explicit long-range electrostatics. PET-MAD's energies favour large dipoles more than r²SCAN's do, so it probably exaggerates differences between layers. The slab's free faces can set its gap. The melt's height is fixed by an assumed volume for each oxide, which the added thickness mostly repeats.", "note": "This is one small glass. Its step scatters from glass to glass by 0.6 to 1.2 V, depending on the layer, so only the mean of many is a prediction. A state's shares are as the DFT code divides it among the atoms, and another division would give other shares.", "zero_of_the_shifts": "The blank only adds HfO₂ to HfO₂, which should shift nothing, yet its vacuum step lies 0.41 ± 0.05 V from that of the stack with no layer, for an unknown cause. So the zero of these shifts is unsure by about that much, and those from the blank were mostly more negative than the measured ones.", "threshold_shift_of_all_cells_V": {"mean": -1.608, "standard_error": 0.092, "cells": 128, "mean_from_the_stack_with_no_layer": -1.198}, "r2SCAN": {"vacuum_step_hafnia_less_silica_eV": -0.6, "slab_gap_eV": 3.368, "highest_filled_state_shares": {"Si": 0.0, "O": 0.93, "Hf": 0.0, "Sr": 0.06}, "lowest_empty_state_shares": {"Si": 0.09, "O": 0.56, "Hf": 0.03, "Sr": 0.32}, "threshold_shift_V": -1.087, "largest_force_left_eV_per_angstrom": 0.338, "dopants": {"Sr": {"effective_coordination_number": 5.32, "oxygen_bond_angstrom": 2.541, "share_of_its_oxygens_on_Si": 0.52, "share_of_its_oxygens_on_Hf": 0.42}}, "Si_O_Si_bridges": 44, "oxygens_on_one_Si": 9, "O_O_bonds": 0}, "structure_from_the_learned_potentials": {"cell_angstrom": [10.5, 10.5, 30.0], "elements": "Si O Si O O O O O O Si O O O O Si Si O Si O Si O O O O Si O Si Si O O Si O O Si Si Si O O O Si O Si O O O Si Si Si Si O O O O O O O O O O O Si Si O O Si O O Si O O O O Hf O O O O O O O O O O O Hf Hf Hf O Hf O O O O O Hf Hf O O Hf O Hf O O O Hf O O O O Hf Hf O O Hf O O O O Hf Hf O O Hf Hf O O Hf O O Hf O O O Hf Hf O O O Hf O Hf O Hf O O Sr O Sr Sr O Sr Sr Sr O Sr O Sr Sr O O Sr O O Sr Sr O O O", "tags": "111010101100101011100001100001100000100110101101111001101110001000011100111121222112111212221112212122221211222122212111211211122111122112212222111111111111111111111111", "positions_angstrom": [[1.454, 8.617, 10.704], [0.246, 0.668, 10.284], [2.376, 1.557, 13.629], [9.895, 1.526, 6.15], [6.764, 5.792, 15.12], [2.95, 8.216, 5.427], [1.208, 9.636, 11.902], [3.954, 6.67, 8.852], [6.676, 1.723, 12.074], [10.375, 0.67, 11.952], [7.539, 0.433, 5.381], [5.524, 9.154, 5.352], [0.241, 5.398, 11.969], [8.316, 4.594, 7.793], [7.839, 1.742, 10.825], [4.426, 3.384, 8.675], [3.401, 2.164, 12.427], [7.26, 4.419, 9.04], [1.86, 2.655, 10.33], [0.412, 2.685, 6.692], [1.203, 8.597, 7.339], [1.874, 0.763, 8.317], [1.94, 2.366, 6.276], [7.211, 5.655, 10.031], [9.903, 5.935, 13.299], [10.326, 4.081, 6.128], [7.068, 9.426, 5.823], [8.041, 10.284, 8.422], [0.317, 2.795, 8.321], [2.696, 8.928, 9.717], [3.1, 3.145, 11.19], [9.375, 7.399, 7.373], [2.1, 6.208, 6.922], [9.219, 7.242, 5.755], [4.06, 9.236, 6.082], [2.875, 1.327, 7.127], [10.087, 7.52, 13.532], [3.12, 4.274, 8.347], [8.546, 5.795, 5.43], [6.509, 2.674, 13.428], [6.021, 8.418, 13.147], [1.636, 7.568, 6.149], [5.2, 8.552, 10.242], [5.764, 4.244, 8.322], [9.218, 1.914, 11.6], [7.313, 4.931, 13.915], [8.265, 1.59, 6.258], [4.099, 8.327, 9.118], [1.583, 5.735, 11.166], [4.449, 3.099, 10.286], [7.715, 0.182, 10.04], [0.289, 7.352, 5.222], [3.415, 0.221, 6.083], [7.877, 3.354, 14.13], [2.027, 7.261, 11.578], [9.588, 9.929, 8.086], [10.163, 5.093, 14.609], [7.512, 2.993, 9.873], [9.376, 10.217, 12.81], [7.849, 1.303, 7.837], [10.303, 8.498, 8.136], [2.657, 5.803, 8.396], [1.493, 5.795, 9.548], [7.112, 9.356, 7.455], [8.732, 4.411, 6.249], [4.313, 8.902, 7.633], [8.168, 8.371, 5.221], [1.004, 1.706, 9.329], [0.881, 1.522, 12.964], [0.133, 8.234, 9.754], [4.19, 2.051, 7.773], [7.878, 3.098, 5.756], [4.287, 9.563, 19.062], [4.572, 3.547, 17.357], [2.722, 8.111, 18.641], [0.696, 7.933, 16.494], [0.752, 4.104, 24.778], [4.226, 2.912, 20.677], [4.253, 4.104, 24.778], [0.753, 9.353, 24.779], [9.505, 1.694, 22.769], [4.292, 0.415, 21.096], [2.638, 5.652, 19.088], [7.753, 9.352, 24.778], [7.66, 9.79, 18.699], [4.253, 4.258, 19.19], [5.823, 6.97, 20.619], [4.254, 9.352, 24.778], [2.546, 7.105, 20.584], [6.004, 9.67, 22.959], [6.002, 1.697, 22.769], [9.504, 9.669, 22.958], [0.875, 8.175, 20.601], [5.972, 0.574, 18.903], [0.758, 4.395, 19.436], [2.502, 8.202, 24.349], [4.25, 6.912, 24.716], [0.836, 2.925, 20.878], [9.504, 2.953, 24.351], [9.116, 0.74, 18.851], [4.254, 5.537, 23.248], [7.756, 4.103, 24.779], [7.756, 6.911, 24.719], [4.255, 1.663, 24.725], [9.682, 7.137, 20.668], [2.503, 4.422, 22.96], [5.868, 5.688, 19.044], [0.811, 5.664, 21.073], [9.504, 4.417, 22.956], [6.004, 2.952, 24.352], [9.504, 8.202, 24.35], [7.739, 0.765, 21.136], [0.754, 6.911, 24.722], [4.255, 0.29, 23.253], [2.498, 6.948, 22.765], [4.252, 5.687, 21.113], [0.754, 1.662, 24.724], [2.747, 0.428, 19.015], [7.806, 4.697, 19.174], [2.081, 6.722, 17.228], [2.505, 1.7, 22.77], [8.893, 8.612, 19.676], [9.617, 1.651, 20.613], [2.504, 2.954, 24.353], [0.724, 0.465, 21.03], [7.842, 9.217, 16.818], [2.484, 1.746, 20.551], [6.005, 4.42, 22.96], [6.004, 6.945, 22.767], [5.897, 1.632, 20.66], [9.332, 3.446, 19.675], [9.589, 5.947, 19.053], [7.729, 6.025, 21.032], [7.755, 0.287, 23.251], [0.753, 5.539, 23.249], [0.621, 0.738, 16.356], [4.173, 8.238, 20.767], [7.754, 1.661, 24.721], [0.755, 0.29, 23.252], [5.984, 4.272, 13.037], [7.756, 5.536, 23.249], [9.507, 6.945, 22.767], [6.004, 8.202, 24.348], [2.505, 9.674, 22.961], [6.514, 3.183, 19.529], [9.24, 6.305, 16.566], [3.308, 6.664, 15.689], [5.707, 8.131, 15.651], [6.615, 2.348, 17.064], [4.464, 9.624, 17.1], [4.887, 10.24, 12.212], [9.667, 9.806, 15.298], [0.147, 3.083, 15.812], [2.998, 0.117, 14.016], [0.649, 9.721, 18.628], [5.629, 2.041, 14.579], [5.404, 6.313, 11.284], [1.9, 8.331, 14.089], [8.067, 4.282, 17.304], [2.352, 3.13, 18.947], [4.177, 4.381, 15.169], [6.182, 8.486, 19.323], [8.276, 5.765, 12.889], [8.191, 8.354, 12.01], [3.033, 1.118, 16.676], [2.824, 4.726, 11.62], [0.889, 5.023, 17.309], [2.409, 2.68, 14.794]]}, "structure_after_r2SCAN": {"cell_angstrom": [10.5, 10.5, 30.0], "elements": "Si O Si O O O O O O Si O O O O Si Si O Si O Si O O O O Si O Si Si O O Si O O Si Si Si O O O Si O Si O O O Si Si Si Si O O O O O O O O O O O Si Si O O Si O O Si O O O O Hf O O O O O O O O O O O Hf Hf Hf O Hf O O O O O Hf Hf O O Hf O Hf O O O Hf O O O O Hf Hf O O Hf O O O O Hf Hf O O Hf Hf O O Hf O O Hf O O O Hf Hf O O O Hf O Hf O Hf O O Sr O Sr Sr O Sr Sr Sr O Sr O Sr Sr O O Sr O O Sr Sr O O O", "tags": "111010101100101011100001100001100000100110101101111001101110001000011100111121222112111212221112212122221211222122212111211211122111122112212222111111111111111111111111", "positions_angstrom": [[1.39, 8.509, 10.7], [0.178, 0.581, 10.162], [2.25, 1.226, 13.444], [9.895, 1.526, 6.15], [6.887, 5.305, 14.96], [2.95, 8.216, 5.427], [0.969, 9.524, 11.832], [3.954, 6.67, 8.852], [6.556, 1.489, 11.785], [10.245, 0.4, 11.802], [7.539, 0.433, 5.381], [5.524, 9.154, 5.352], [0.183, 5.148, 11.772], [8.316, 4.594, 7.793], [7.808, 1.65, 10.702], [4.426, 3.384, 8.675], [3.291, 2.157, 12.456], [7.263, 4.426, 9.039], [1.809, 2.596, 10.344], [0.412, 2.685, 6.692], [1.203, 8.597, 7.339], [1.874, 0.763, 8.317], [1.94, 2.366, 6.276], [7.199, 5.698, 9.994], [9.751, 5.586, 13.068], [10.326, 4.081, 6.128], [7.068, 9.426, 5.823], [8.041, 10.284, 8.422], [0.317, 2.795, 8.321], [2.664, 8.848, 9.755], [3.061, 3.09, 11.174], [9.375, 7.399, 7.373], [2.1, 6.208, 6.922], [9.219, 7.242, 5.755], [4.06, 9.236, 6.082], [2.875, 1.327, 7.127], [9.852, 7.175, 13.274], [3.12, 4.274, 8.347], [8.546, 5.795, 5.43], [6.457, 2.272, 13.201], [6.055, 7.889, 12.966], [1.636, 7.568, 6.149], [5.215, 8.498, 10.225], [5.764, 4.244, 8.322], [9.155, 1.76, 11.527], [7.311, 4.479, 13.691], [8.265, 1.59, 6.258], [4.095, 8.317, 9.124], [1.542, 5.65, 11.112], [4.414, 3.059, 10.276], [7.672, 0.103, 9.969], [0.289, 7.352, 5.222], [3.415, 0.221, 6.083], [7.854, 2.89, 13.837], [1.914, 7.172, 11.584], [9.588, 9.929, 8.086], [9.953, 4.672, 14.337], [7.52, 2.995, 9.85], [9.093, 9.938, 12.454], [7.849, 1.303, 7.837], [10.303, 8.498, 8.136], [2.657, 5.803, 8.396], [1.469, 5.78, 9.5], [7.112, 9.356, 7.455], [8.732, 4.411, 6.249], [4.313, 8.902, 7.633], [8.168, 8.371, 5.221], [0.967, 1.674, 9.316], [0.729, 1.277, 12.841], [0.081, 8.14, 9.722], [4.19, 2.051, 7.773], [7.878, 3.098, 5.756], [4.039, 8.507, 18.556], [4.438, 2.492, 16.951], [2.579, 7.027, 18.173], [0.508, 6.947, 16.236], [0.561, 2.942, 24.25], [4.03, 1.797, 20.212], [4.062, 2.942, 24.25], [0.562, 8.191, 24.25], [9.314, 0.533, 22.241], [4.1, -0.716, 20.571], [2.446, 4.56, 18.604], [7.562, 8.19, 24.25], [7.463, 8.791, 18.328], [4.064, 3.194, 18.77], [5.635, 5.894, 20.084], [4.064, 8.19, 24.25], [2.362, 6.011, 20.094], [5.813, 8.508, 22.43], [5.811, 0.535, 22.241], [9.314, 8.507, 22.43], [0.677, 7.065, 20.071], [5.728, -0.478, 18.395], [0.546, 3.297, 18.924], [2.312, 7.04, 23.821], [4.059, 5.75, 24.188], [0.629, 1.817, 20.374], [9.313, 1.791, 23.823], [8.995, -0.34, 18.335], [4.063, 4.375, 22.72], [7.565, 2.941, 24.251], [7.565, 5.749, 24.191], [4.064, 0.501, 24.197], [9.499, 6.027, 20.167], [2.312, 3.26, 22.432], [5.69, 4.612, 18.527], [0.62, 4.552, 20.567], [9.314, 3.255, 22.428], [5.813, 1.79, 23.824], [9.314, 7.04, 23.822], [7.536, -0.454, 20.553], [0.563, 5.749, 24.194], [4.064, -0.872, 22.725], [2.307, 5.786, 22.237], [4.087, 4.57, 20.583], [0.564, 0.5, 24.196], [2.487, -0.658, 18.578], [7.624, 3.598, 18.687], [1.875, 5.659, 16.785], [2.314, 0.538, 22.242], [8.7, 7.398, 19.003], [9.44, 0.549, 20.114], [2.313, 1.792, 23.825], [0.52, -0.652, 20.537], [7.526, 8.447, 16.401], [2.275, 0.65, 20.087], [5.814, 3.258, 22.432], [5.814, 5.784, 22.238], [5.683, 0.528, 20.164], [9.13, 2.321, 19.167], [9.42, 4.793, 18.613], [7.534, 4.929, 20.51], [7.564, -0.875, 22.723], [0.562, 4.377, 22.721], [0.591, -0.456, 15.648], [3.991, 7.135, 20.289], [7.563, 0.499, 24.192], [0.564, -0.872, 22.724], [5.878, 3.857, 12.957], [7.565, 4.375, 22.721], [9.316, 5.783, 22.239], [5.813, 7.04, 23.82], [2.314, 8.512, 22.433], [6.342, 2.101, 19.104], [8.955, 5.616, 16.384], [3.175, 5.783, 15.342], [5.523, 7.318, 15.364], [6.444, 1.261, 16.662], [4.041, 8.768, 16.57], [5.04, 9.932, 12.306], [9.156, 9.114, 14.745], [-0.234, 2.439, 15.188], [2.98, -0.185, 13.635], [0.46, 8.616, 18.108], [5.661, 1.39, 14.241], [5.24, 6.129, 11.275], [1.748, 8.246, 14.357], [7.881, 3.233, 16.812], [2.182, 2.034, 18.467], [4.088, 3.608, 14.874], [5.942, 7.418, 18.748], [8.165, 5.309, 12.581], [8.121, 7.886, 11.497], [2.768, 0.472, 16.469], [2.824, 4.692, 11.555], [0.676, 3.966, 16.866], [2.18, 2.142, 14.766]]}, "run_times": ["melt and quench of 2 cells with the learned potential PET-MAD, 64 runs (168 atoms): 3,206 to 5,577 s each on 4 vCPUs (AMD EPYC, Intel Xeon).", "r²SCAN relaxation, 128 runs (168 atoms): 98 to 1,326 s each on 16 vCPUs (AMD EPYC, Intel Xeon).", "HSE06 single point, 4 runs (168 atoms): 426 to 1,154 s each on 16 vCPUs (AMD EPYC, Intel Xeon)."]}